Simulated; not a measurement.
{"formula": "Cs2BO3", "space_group": "P6_3/mmc", "property": "relaxed structure and formation energy", "method": {"name": "r²SCAN", "program": "dft", "known_error": "On oxides and halides in our tests, it missed measured formation enthalpies by 0.07 eV per atom and volumes by 1% on average. Its competing phases and elements may have used any of our builds. Put on one zero, their energies agreed within 0.13 meV per atom in nine of ten, but about one magnetic run in fifty ended in another state."}, "notes": ["A learned potential took the relaxation's first steps, and DFT finished it. No distortion of lower symmetry was looked for, except any that an order of spins or orbitals brings, so the crystal may be unstable against one.", "The hull is built from a list of measured and predicted phases of these elements, in the same method. Most of those were relaxed by a learned potential and then loosely by DFT, which in a few left the potential's cell as it was.", "A label such as Cs1 counts that element's sites, in the structure's order.", "The formation energy is relative to bcc Cs, α-rhombohedral B and O₂ molecules.", "Our list of phases has no other structure of this formula, so none was compared.", "r²SCAN can choose the wrong magnetic order, or give one to a crystal that really has none."], "caution": "Some of these results are doubtful; see the notes after them.", "structure": {"cell": {"a": 6.447, "c": 7.572}, "sites": [["Cs", "2a", 0, 0, 0], ["Cs", "2c", "1/3", "2/3", 0.25], ["B", "2d", "1/3", "2/3", 0.75], ["O", "6h", 0.7885, 0.577, 0.25]], "relaxed_in": "r²SCAN", "before_relaxation": {"source": "a calculated one from the Alexandria database", "space_group": "P6_3/mmc", "cell": {"a": 6.482, "c": 7.881}, "sites": [["Cs", "2a", 0, 0, 0], ["Cs", "2c", "1/3", "2/3", 0.25], ["B", "2d", "1/3", "2/3", 0.75], ["O", "6h", 0.7889, 0.5778, 0.25]]}}, "values": {"formation_energy_eV_per_atom": -1.981, "energy_above_hull_meV_per_atom": 55, "cohesive_energy_eV_per_atom": 4.66, "band_gap_eV": 1.11, "gap_is_direct": false, "least_direct_gap_eV": 1.15, "density_g_per_cm3": 3.95, "volume_Å3_per_atom": 22.72, "magnetic_order": "ferromagnetic", "kind_of_order_is_decided_in_this_method": false, "net_moment_μB_per_formula_unit": 1.0, "dimensions_of_bonding": 3, "is_polar": false, "nearest_neighbours_Å": {"B–O": 1.36, "Cs–O": 3.03}, "neighbours": {"Cs1": "6 O at 3.03 Å [CsO₆ octahedron, angles 85 to 95°]", "Cs2": "6 O at 3.26 Å", "B": "3 O at 1.36 Å", "O": "1 B at 1.36 Å and 4 Cs (2 at 3.03 and 2 at 3.26 Å)"}, "shortest_distances_of_other_pairs_Å": {"Cs–Cs": 3.79}, "lowest_mixture_of_other_formulas": [{"formula": "CsBO2", "space_group": "R-3c", "share_of_atoms": 0.444, "formation_energy_eV_per_atom": -2.429, "structure_is_from": "the Materials Project"}, {"formula": "Cs3BO3", "space_group": "Cmcm", "share_of_atoms": 0.389, "formation_energy_eV_per_atom": -2.049, "structure_is_from": "our own calculations"}, {"formula": "CsO2", "space_group": "C2/c", "share_of_atoms": 0.167, "formation_energy_eV_per_atom": -0.957, "structure_is_from": "our own calculations"}], "energy_above_that_mixture_meV_per_atom": 55}, "notes_on_the_results": {"notes": ["The relaxed crystal is itself among the listed phases, one from Alexandria.", "The magnetic order is undecided, since the lowest states are too close to rank with confidence.", "The gap depends on the order: in r²SCAN and on the same k-points, another state, with opposed spins and no net moment, has a gap that is 0.08 eV wider.", "The band gap is indirect, from Γ to M. Both edges of the gap belong to the minority spin. The least direct gap within one spin lies at a point near k = (0.33, 0.27, 0). Here k is in the reciprocal axes of the conventional cell.", "Where a spin is spread over several atoms, as here, the gap in r²SCAN was typically about half of HSE06's in our tests."]}, "run_times": {"relaxation_and_ground_state": ["The learned potential PET-MAD, first guess at the structure, which DFT may not use (12 atoms): 16 s on 4 vCPUs (Intel Xeon).", "r²SCAN single point, 19 runs: from 4 s (12 atoms, 3×3×3 k-mesh, light settings) to 26 s (24 atoms, 24 k-points, spin-polarised, light settings) on 4 vCPUs, summing to 4.0 min.", "r²SCAN relaxation (12 atoms, 48 k-points, spin-polarised, 6 steps): 10 s on 4 vCPUs (AMD EPYC).", "r²SCAN single point with band energies, 3 runs (12 atoms, 180 k-points, spin-polarised): from 18 s (bands at 14 k-points) to 30 s (bands at 25 k-points) on 4 vCPUs (Intel Xeon), summing to 71 s.", "Together these used 23 vCPU-minutes."]}}